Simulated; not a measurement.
{"formula": "Ba2SrCu3O6", "space_group": "P4/mmm", "property": "relaxed structure and formation energy", "method": {"name": "r²SCAN", "program": "dft", "known_error": "On oxides and halides in our tests, it missed measured formation enthalpies by 0.07 eV per atom and volumes by 1% on average. Its competing phases and elements may have used any of our builds. Put on one zero, their energies agreed within 0.13 meV per atom in nine of ten, but about one magnetic run in fifty ended in another state."}, "notes": ["A learned potential took the relaxation's first steps, and DFT finished it. No distortion of lower symmetry was looked for, except any that an order of spins or orbitals brings, so the crystal may be unstable against one.", "The hull is built from a list of measured and predicted phases of these elements, in the same method. Most of those were relaxed by a learned potential and then loosely by DFT, which in a few left the potential's cell as it was.", "In our tests the cohesive energies of 22 transition metals missed by 0.4 eV per atom on average, and a compound carries its elements' errors in proportion.", "The states at the Fermi level are averaged over about 0.1 eV.", "A label such as Cu1 counts that element's sites, in the structure's order.", "The formation energy is relative to bcc Ba, fcc Sr (ferromagnetic in r²SCAN, unlike the real metal; the moments lower that metal by about 8 meV per Sr atom), fcc Cu and O₂ molecules.", "Our list of phases has no other structure of this formula, so none was compared.", "Without a U, r²SCAN can turn an insulating oxide or halide with moments into a metal.", "r²SCAN can give a metal moments that are too large, or that the real one lacks, and can choose the wrong order."], "structure": {"cell": {"a": 3.859, "c": 12.359}, "sites": [["Ba", "2g", 0, 0, 0.3005], ["Sr", "1a", 0, 0, 0], ["Cu", "1d", 0.5, 0.5, 0.5], ["Cu", "2h", 0.5, 0.5, 0.1422], ["O", "2h", 0.5, 0.5, 0.3581], ["O", "4i", 0, 0.5, 0.139]], "relaxed_in": "r²SCAN", "before_relaxation": {"source": "a calculated one, made by putting other elements into a structure from the Materials Project or the Crystallography Open Database and relaxing it with the learned potential PET-OMat", "space_group": "P4/mmm", "cell": {"a": 3.899, "c": 12.577}, "sites": [["Ba", "2g", 0, 0, 0.3003], ["Sr", "1a", 0, 0, 0], ["Cu", "1d", 0.5, 0.5, 0.5], ["Cu", "2h", 0.5, 0.5, 0.1415], ["O", "2h", 0.5, 0.5, 0.3587], ["O", "4i", 0, 0.5, 0.1379]]}}, "values": {"formation_energy_eV_per_atom": -1.857, "energy_above_hull_meV_per_atom": 33, "cohesive_energy_eV_per_atom": 4.74, "band_gap_eV": 0.0, "states_at_fermi_level_per_eV_per_atom": 0.43, "unenhanced_sommerfeld_coefficient_mJ_per_K2_per_mol_of_atoms": 1.02, "density_g_per_cm3": 5.85, "volume_Å3_per_atom": 15.34, "magnetic_order": "antiferromagnetic", "kind_of_order_is_decided_in_this_method": true, "net_moment_μB_per_formula_unit": 0.0, "dimensions_of_bonding": 3, "is_polar": false, "nearest_neighbours_Å": {"Cu–O": 1.75, "Sr–O": 2.58, "Ba–O": 2.78}, "neighbours": {"Ba": "8 O (4 at 2.78 and 4 at 2.82 Å)", "Sr": "8 O at 2.58 Å [distorted SrO₈ cube]", "Cu1": "2 O at 1.75 Å (180° apart)", "Cu2": "5 O (4 at 1.93 and 1 at 2.67 Å) [CuO₄ square]", "O1": "2 Cu at 1.75 and 2.67 Å and 4 Ba at 2.82 Å", "O2": "2 Cu at 1.93 Å (178° apart), 2 Sr at 2.58 Å and 2 Ba at 2.78 Å"}, "shortest_distances_of_other_pairs_Å": {"Sr–Cu": 3.25, "Ba–Cu": 3.36, "Cu–Cu": 3.51, "Ba–Sr": 3.71, "Ba–Ba": 3.86, "Sr–Sr": 3.86}, "lowest_mixture_of_other_formulas": [{"formula": "BaCuO2", "space_group": "Cmcm", "share_of_atoms": 0.667, "formation_energy_eV_per_atom": -1.864, "structure_is_from": "the Materials Project"}, {"formula": "SrCuO2", "space_group": "Cmcm", "share_of_atoms": 0.333, "formation_energy_eV_per_atom": -1.941, "structure_is_from": "the Materials Project"}], "energy_above_that_mixture_meV_per_atom": 33}, "notes_on_the_results": {"notes": ["Through its 8 O, Ba shares faces with 4 Ba, 1 Sr and 4 Cu, and corners with 4 Ba, 4 Sr and 4 Cu. Through its 8 O, Sr shares faces with 2 Ba, edges with 4 Sr and 8 Cu, and corners with 8 Ba. Through its 2 O, Cu1 shares corners with 8 Ba and 2 Cu (Cu–O–Cu 180°). Through its 5 O, Cu2 shares faces with 4 Ba, edges with 4 Sr, and corners with 5 Cu (Cu–O–Cu 178 to 180°)."]}, "run_times": {"relaxation_and_ground_state": ["r²SCAN single point, 16 runs: from 11 s (12 atoms, 144 k-points, light settings) to 46 s (12 atoms, 128 k-points, spin-polarised, light settings) on 4 vCPUs (AMD EPYC), summing to 6.7 min.", "r²SCAN single point, 6 runs (spin-polarised): from 13 s (24 atoms, 72 k-points, light settings) to 18 s (24 atoms, 243 k-points) on 16 vCPUs (AMD EPYC), summing to 1.7 min.", "r²SCAN relaxation, 2 runs (spin-polarised): 17 s (12 atoms, 196 k-points, 6 steps) and 25 s (24 atoms, 100 k-points, 5 steps) on 16 vCPUs (AMD EPYC).", "r²SCAN single point with band energies (24 atoms, 243 k-points, bands at 65 k-points, spin-polarised): 34 s on 16 vCPUs (AMD EPYC).", "Together these used 74 vCPU-minutes."]}}